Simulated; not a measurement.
{"formula": "Co2Ta9S6", "space_group": "P-62m", "property": "phonon-limited electrical resistivity", "method": {"name": "An attempt at harmonic phonons and their coupling to the electrons by linear response in r²SCAN, without spin–orbit coupling", "program": "dft", "known_error": "In our tests, several metals that have been made had an imaginary phonon in PBEsol, and of the 48 that didn't, three had one in r²SCAN."}, "notes": ["The run wasn't on the structure given, but on the one to which it relaxes again in r²SCAN without moments.", "The remaining notes are on the crystal's structure and ground state.", "A measured crystal that otherwise matches it is reported with a distortion to a lower symmetry, which the calculated one lacks.", "r²SCAN can give a metal moments that are too large, or that the real one lacks, and can choose the wrong order."], "caution": "The crystal's structure or ground state is in some doubt; see the notes after the results.", "values": {"resistivity_300K_microohm_cm": null}, "structure": {"cell": {"a": 10.224, "c": 3.346}, "sites": [["Co", "2c", "1/3", "2/3", 0], ["Ta", "3f", 0.4556, 0, 0], ["Ta", "6k", 0.2002, 0.737, 0.5], ["S", "3f", 0.7037, 0, 0], ["S", "3g", 0.2728, 0, 0.5]], "relaxed_in": "r²SCAN", "starting_structure": "a calculated one from the Materials Project"}, "ground_state": {"method": "r²SCAN", "program": "dft", "energy_above_hull_meV_per_atom": 0, "magnetic_order": "antiferromagnetic"}, "notes_on_the_results": {"notes": ["No value is given. The ground state has moments, which a run in PBEsol didn't keep, and this calculation is of the crystal without them.", "In r²SCAN it has an imaginary harmonic phonon, of 7.2i meV at q = (0, 0, 0.5) in the reciprocal axes of the cell that is given. The crystal may distort, or be held by its atoms' own motion, or the functional may be wrong. In that phonon, Co has 50% of the atoms' mean square displacement, Ta 39% and S 12%. That displacement is 62% along c and 38% in the plane of a and b. Of the mean square motion between Co and its nearest neighbours (Ta), 9% is along the bonds and the rest across them. The run stops at the first phonon past about 2.5i meV, so any that it hadn't reached may be more strongly imaginary.", "The remaining notes are on the crystal's structure and ground state.", "In its magnetic order, a distortion shifts atoms by up to 0.01 Å, which is averaged out in the structure that is given."]}, "run_times": {"this_property": ["r²SCAN single point, 2 runs (17 atoms): 24 s (63 k-points) and 70 s (375 k-points) on 4 vCPUs (AMD EPYC).", "r²SCAN relaxation (17 atoms, 176 k-points, 6 steps): 23 s on 16 vCPUs (AMD EPYC).", "r²SCAN DFPT electron–phonon coupling with its ground state, Boltzmann resistivity and Eliashberg equations, stopped early after an imaginary phonon (17 atoms, 128 k-points, 16-point q-mesh): 2.4 h on 60 vCPUs (Intel Xeon).", "Together these used 147 vCPU-hours."]}}